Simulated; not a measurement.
{"formula": "CoPd7", "space_group": "I4/mmm", "property": "electric field gradients and quadrupole couplings", "method": {"name": "r²SCAN", "program": "our DFT code", "known_error": "In our tests on 74 crystals, none a known magnet or with a U, 83 quadrupole couplings lay typically 10% from the measured ones, but small ones can be far off, and in four salts with nearly degenerate d orbitals Fe's Mössbauer splittings were mostly 1.6 to 3 times too large."}, "notes": ["The gradients are for atoms at rest. Vzz is the tensor's principal value of largest size. A coupling is the size of eQVzz/h, for the isotope's tabulated quadrupole moment Q (Stone, IAEA, INDC(NDS)-0833, 2021). A site's number counts its element's sites in the structure's order.", "The gradients are those of the magnetic state, whose order, uneven filling of the orbitals or slight distortion can give a site a gradient or an asymmetry that the structure's symmetry forbids. Where it makes a site's atoms differ, the largest is given. An NQR line leaves out the hyperfine field of that order, which would split it.", "The remaining notes are on the crystal's structure and ground state.", "r²SCAN puts the magnetic metals Cr, Fe and Co too low in energy beside many of their compounds, so one that has been made can seem unstable, most of all where that element is among its competing phases.", "r²SCAN can give a metal moments that are too large, or that the real one lacks, and can choose the wrong order."], "caution": "Some of these results are doubtful; see the notes after them.", "values": {"sites": {"Co": {"Vzz_1e21_V_per_m2": -3.44, "asymmetry": 0.0, "Vzz_axis": "along c", "isotope": "59Co", "quadrupole_coupling_size_MHz": 34.9, "highest_NQR_line_MHz": 7.48}, "Pd1": {"Vzz_1e21_V_per_m2": -0.84, "asymmetry": 0.0, "isotope": "105Pd", "quadrupole_coupling_size_MHz": 13.4, "highest_NQR_line_MHz": 4.03}, "Pd2": {"Vzz_1e21_V_per_m2": -2.2, "asymmetry": 0.0, "isotope": "105Pd", "quadrupole_coupling_size_MHz": 35.1, "highest_NQR_line_MHz": 10.5}, "Pd3": {"Vzz_1e21_V_per_m2": 0.27, "asymmetry": 0.69, "isotope": "105Pd", "quadrupole_coupling_size_MHz": 4.32, "highest_NQR_line_MHz": 1.2}}}, "structure": {"cell": {"a": 3.863, "c": 15.661}, "sites": [["Co", "2a", 0, 0, 0], ["Pd", "2b", 0, 0, 0.5], ["Pd", "4e", 0, 0, 0.2513], ["Pd", "8g", 0, 0.5, 0.121]], "relaxed_in": "r²SCAN", "starting_structure": "a calculated one from the Alexandria database"}, "ground_state": {"method": "r²SCAN", "program": "our DFT code", "energy_above_hull_meV_per_atom": 11, "magnetic_order": "ferromagnetic"}, "notes_on_the_results": {"notes": ["By Löwdin's projections, Co's d orbitals hold 7.49 electrons, and dxy + dx²−y² − (dxz + dyz)/2 − dz² is −0.12, with z along the axis of Vzz. These counts move charge from anions to cations, so they compare only between sites with like neighbours, and to about 0.03 electron. A positive imbalance makes Vzz more positive, but uneven p orbitals, which aren't counted, often outweigh it.", "The gradient at Pd1, Pd2 and Pd3 is what is left of large parts that cancel. In our repeats of gradients over 0.3 × 10²¹ V/m² that passed our other checks, our DFT code's and VASP's sizes differed by over a quarter at 3 of 36 sites of Pd and 12 of 55 of Pt.", "At Pd1, Pd2 and Pd3, a coarser mesh of k-points may change the gradient by up to a quarter, or by 0.04 × 10²¹ V/m² where it is small."]}, "run_times": {"this_property": ["Our DFT code, r²SCAN single point with electric field gradients, 2 runs (8 atoms, spin-polarised): 39 s (1,600 k-points) and 1.9 min (3,456 k-points) on 16 vCPUs (AMD EPYC).", "Our DFT code, r²SCAN single point (8 atoms, 784 k-points, spin-polarised): 78 s on 4 vCPUs (AMD EPYC).", "Together these used 45 vCPU-minutes."]}}